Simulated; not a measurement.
{"formula": "SnIrS4", "space_group": "C2/m", "property": "Mössbauer parameters", "of": {"nucleus": "193Ir"}, "method": {"name": "r²SCAN+rVV10", "program": "our DFT code", "known_error": "In our tests its isomer shifts missed 7 measured ones by 0.12 mm/s on average, of a range of 2.5, but none was in an alloy."}, "notes": ["The parameters are for atoms at rest. They are calculated with harder PAW data than usual. Velocities are for the γ ray of 73 keV. The splitting has the sign of eQVzz, for the ground level's tabulated quadrupole moment Q of +751 mb (Stone, IAEA, INDC(NDS)-0833, 2021).", "The hyperfine field rests on the calculated magnetic order, leaves out its orbital and dipolar parts, which can be as large, and isn't given as a value. It has hardly been tested at this nucleus, and may be several times off.", "The isomer shift is against Ir metal, from the density at the nucleus by a straight line that is fitted to the measured shifts of 7 sites. So few sites make the known error itself unsure, and five of them are complex ions, which we calculated in salts of our own choice. We have compared this nucleus's splitting with measurement in only one oxide, where they agreed.", "Spin–orbit coupling is left out, which can move the gradients at and beside Sn and Ir. In our tests it moved some heavy elements' by next to nothing, and Bi's in Bi₂Se₃ by over half.", "The gradients are those of the magnetic state, whose order, uneven filling of the orbitals or slight distortion can give a site a gradient or an asymmetry that the structure's symmetry forbids.", "In our repeats, our DFT code's and VASP's largest splittings of this nucleus differed by over a quarter in 8 of 34 crystals."], "caution": "The crystal's structure or ground state is in some doubt; see the notes after the results.", "values": {"sites": {"Ir": {"isomer_shift_mm_per_s": -0.4, "contact_hyperfine_field_T": null}}}, "structure": {"cell": {"a": 11.03, "b": 3.579, "c": 6.31, "beta": 101.22}, "sites": [["Sn", "2a", 0, 0, 0], ["Ir", "2d", 0, 0.5, 0.5], ["S", "4i", 0.1174, 0, 0.3923], ["S", "4i", 0.3732, 0, 0.1543]], "relaxed_in": "r²SCAN+rVV10", "starting_structure": "a calculated one from the Alexandria database"}, "ground_state": {"method": "r²SCAN+rVV10", "program": "our DFT code", "energy_above_hull_meV_per_atom": 92, "magnetic_order": "ferromagnetic", "kind_of_order_is_decided_in_this_method": false}, "notes_on_the_results": {"notes": ["At Ir the calculation gives a contact hyperfine field of −1.6 T, counted as positive along the crystal's net spin moment.", "By Löwdin's projections, Ir's d orbitals hold 7.72 electrons, and dxy + dx²−y² − (dxz + dyz)/2 − dz² is −0.06, with z along the axis of Vzz. These counts move charge from anions to cations, so they compare only between sites with like neighbours, and to about 0.03 electron. A positive imbalance makes Vzz more positive, but uneven p orbitals, which aren't counted, often outweigh it.", "The remaining notes are on the crystal's structure and ground state.", "DFT often gives a metal weak moments that the real one lacks, so this one's may not be real.", "The moments vanish in a run with spin–orbit coupling, so the magnetic order that is given may exist only without it."]}, "run_times": {"this_property": ["Our DFT code, r²SCAN+rVV10 single point with electric field gradients, 2 runs (6 atoms, spin-polarised, 800 eV cutoff): 3.6 min (3,456 k-points) and 4.0 min (1,600 k-points) on 16 vCPUs.", "Our DFT code, r²SCAN+rVV10 single point (6 atoms, 784 k-points, spin-polarised): 51 s on 16 vCPUs (Intel Xeon).", "Together these used 2.3 vCPU-hours."]}}